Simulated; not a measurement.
{"formula": "KSr3RhO6", "space_group": "R-3c", "property": "band gap", "method": {"name": "HSE06, without phonons or spin–orbit coupling", "program": "dft", "known_error": "In our one test on a magnet of a 4d or 5d metal HSE06's gap was about 2 eV wider than the measured one, and in 44 magnetic insulators of 3d metals it missed by 0.7 eV on average."}, "notes": ["Whether the gap is direct is judged in the zone of the magnetic cell, which is twice as large as the crystal's primitive cell and folds its bands.", "The remaining notes are on the crystal's structure and ground state.", "r²SCAN can choose the wrong magnetic order, or give one to a crystal that really has none."], "caution": "Some of these results are doubtful; see the notes after them.", "values": {"band_gap_eV": 1.46, "gap_type": "indirect", "least_direct_gap_eV": 1.53}, "structure": {"cell": {"a": 9.555, "c": 12.321}, "sites": [["K", "6a", 0, 0, 0.25], ["Sr", "18e", 0.3646, 0, 0.25], ["Rh", "6b", 0, 0, 0], ["O", "36f", 0.0264, 0.1846, 0.409]], "relaxed_in": "r²SCAN", "starting_structure": "a guess, made by putting other elements into another crystal's structure, and relaxing or resizing it with learned potentials"}, "ground_state": {"method": "r²SCAN", "program": "dft", "energy_above_hull_meV_per_atom": 0, "band_gap_eV": 0.2, "magnetic_order": "antiferromagnetic"}, "notes_on_the_results": {"notes": ["HSE06 can hold up moments and open a false gap in a compound of a 4d or 5d metal that is really a metal, as many ruthenates and molybdates are.", "The remaining notes are on the crystal's structure and ground state.", "In its magnetic order, a distortion shifts atoms by up to 0.07 Å, which is averaged out in the structure that is given.", "The ground state leaves out spin–orbit coupling, which is strong on Rh, and can change or remove the moments, and with them the order and any gap."]}, "run_times": {"this_property": ["HSE06 single point with band energies (44 atoms, 12 k-points, bands at 10 k-points, spin-polarised): 4.1 min on 32 vCPUs (Intel Xeon)."]}}